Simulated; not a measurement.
{"formula": "VCoB", "space_group": "Pmma", "property": "electric field gradients and quadrupole couplings", "method": {"name": "r²SCAN", "program": "dft", "known_error": "In our tests on 74 crystals, none a known magnet or with a U, 83 quadrupole couplings lay typically 10% from the measured ones, but small ones can be far off, and in four salts with nearly degenerate d orbitals Fe's Mössbauer splittings were mostly 1.6 to 3 times too large."}, "notes": ["The gradients are for atoms at rest. Vzz is the tensor's principal value of largest size. A coupling is the size of eQVzz/h, for the isotope's tabulated quadrupole moment Q (Stone, IAEA, INDC(NDS)-0833, 2021). A site's number counts its element's sites in the structure's order.", "The gradients are those of the magnetic state, whose order, uneven filling of the orbitals or slight distortion can give a site a gradient or an asymmetry that the structure's symmetry forbids. Where it makes a site's atoms differ, the largest is given. An NQR line leaves out the hyperfine field of that order, which would split it.", "The remaining notes are on the crystal's structure and ground state.", "r²SCAN puts the magnetic metals Cr, Fe and Co too low in energy beside many of their compounds, so one that has been made can seem unstable, most of all where that element is among its competing phases.", "r²SCAN can give a metal moments that are too large, or that the real one lacks, and can choose the wrong order."], "caution": "Some of these results are doubtful; see the notes after them.", "structure": {"cell": {"a": 9.975, "b": 2.94, "c": 5.797}, "sites": [["V", "2e", 0.25, 0, 0.1438], ["V", "4i", 0.0455, 0, 0.7697], ["Co", "2f", 0.25, 0.5, 0.8024], ["Co", "4j", 0.1225, 0.5, 0.426], ["B", "2e", 0.25, 0, 0.5494], ["B", "4j", 0.0854, 0.5, 0.0515]], "relaxed_in": "r²SCAN", "starting_structure": "a calculated one from the Alexandria database"}, "values": {"sites": {"V1": {"Vzz_1e21_V_per_m2": -1.15, "asymmetry": 0.86, "isotope": "51V", "quadrupole_coupling_size_MHz": 1.45, "highest_NQR_line_MHz": 0.285}, "V2": {"Vzz_1e21_V_per_m2": 2.26, "asymmetry": 0.82, "isotope": "51V", "quadrupole_coupling_size_MHz": 2.85, "highest_NQR_line_MHz": 0.566}, "Co1": {"Vzz_1e21_V_per_m2": 5.39, "asymmetry": 0.05, "isotope": "59Co", "quadrupole_coupling_size_MHz": 54.7, "highest_NQR_line_MHz": 11.7}, "Co2": {"Vzz_1e21_V_per_m2": 4.66, "asymmetry": 0.56, "isotope": "59Co", "quadrupole_coupling_size_MHz": 47.3, "highest_NQR_line_MHz": 9.8}, "B1": {"Vzz_1e21_V_per_m2": 0.1, "asymmetry": 0.35, "Vzz_axis": "along b", "isotope": "11B", "quadrupole_coupling_size_MHz": 0.098, "highest_NQR_line_MHz": 0.05}, "B2": {"Vzz_1e21_V_per_m2": 0.13, "asymmetry": 0.75, "Vzz_axis": "towards a neighbouring B", "isotope": "11B", "quadrupole_coupling_size_MHz": 0.124, "highest_NQR_line_MHz": 0.067}}}, "ground_state": {"method": "r²SCAN", "program": "dft", "energy_above_hull_meV_per_atom": 57, "magnetic_order": "ferromagnetic"}, "notes_on_the_results": {"notes": ["By Löwdin's projections, B1's p orbital along the axis of Vzz holds 0.95 electrons, and the two across it 1.02 each on average; B2's p orbital along the axis of Vzz holds 0.91 electrons, and the two across it 0.97 each on average. These counts move charge from anions to cations, so they compare only between sites with like neighbours, and to about 0.03 electron. In our tests an imbalance of under 0.2 electron followed the gradient poorly.", "At V1, V2, Co1 and Co2, a coarser mesh of k-points may change the gradient by up to a quarter, or by 0.04 × 10²¹ V/m² where it is small.", "Where the asymmetry is near 1, Vzz's sign and axis say little."]}, "run_times": {"this_property": ["r²SCAN single point with electric field gradients, 2 runs (18 atoms, spin-polarised): 40 s (546 k-points) and 80 s (1,120 k-points) on 16 vCPUs (AMD EPYC).", "r²SCAN single point (18 atoms, 576 k-points, spin-polarised): 71 s on 16 vCPUs (AMD EPYC).", "Together these used 51 vCPU-minutes."]}}